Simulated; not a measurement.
{"formula": "MgZnSeS", "space_group": "R3m", "property": "surface energy and band edges", "of": {"face": "(0 1 -1 5)", "terminations": ["S, with Mg at 0.35 Å beneath it as cut", "Zn, with Se at 0.31 Å beneath it as cut"]}, "method": {"name": "r²SCAN on a slab", "program": "dft"}, "notes": ["The cut breaks 2.9 Mg–S (2.44 Å), 2.9 Mg–Se (2.58 Å) and 2.9 Zn–Se (2.46 Å) bonds per nm², for the two new faces together.", "The slab's two sides differ, so its energy and stress are their means, and any pair of numbers is in the order of the terminations.", "The slab is bare and stoichiometric. A learned potential (PET-OMat) chose its cut.", "The remaining notes are on the crystal's structure and ground state.", "The gap in r²SCAN is typically 20 to 30% too narrow, by our tests."], "caution": "Some of these results are doubtful; see the notes after them.", "structure": {"cell": {"a": 4.011, "c": 19.619}, "sites": [["Mg", "3a", 0, 0, 0], ["Zn", "3a", 0, 0, 0.4923], ["Se", "3a", 0, 0, 0.8683], ["S", "3a", 0, 0, 0.3731]], "relaxed_in": "r²SCAN", "starting_structure": "a calculated one from the Alexandria database", "slab": {"atoms": 32, "thickness_A": 20.8, "surface_cell": {"a": 4.01, "b": 8.96, "gamma": 77.1}}}, "values": {"mean_surface_energy_J_per_m2": null, "ionisation_energy_eV": null, "electron_affinity_eV": null}, "ground_state": {"method": "r²SCAN", "program": "dft", "energy_above_hull_meV_per_atom": 26, "magnetic_order": "none"}, "notes_on_the_results": {"notes": ["As cut, the slab has an electric field inside, from a polar cut or from charge that passes between its sides, and it wasn't relaxed. Another termination of this face needn't have one. Such a field tilts a slab's levels, and makes its energy depend on its thickness. So its figures are unreliable, and none is given as a value."], "on_the_method": {"known_error": "None applies, since it gives no value."}}, "run_times": {"this_property": ["The learned potential PET-OMat, first guess at the structure, which DFT may not use (4 atoms): 9 s on 4 vCPUs (AMD EPYC).", "The learned potential PET-OMat, screening and relaxations of candidate slabs, 4 runs (at most 128 atoms): from 34 s (1 face) to 3.5 min (12 faces) on 16 vCPUs (AMD EPYC), summing to 5.8 min.", "r²SCAN relaxation in a fixed cell, 4 runs (cell with vacuum): from 23 s (24 atoms, 8 k-points, 5 steps) to 31 s (32 atoms, 8 k-points, 6 steps) on 16 vCPUs (AMD EPYC), summing to 1.8 min.", "r²SCAN single point, 9 runs: from 6 s (4 atoms, 108 k-points) to 1.9 min (4 atoms, 2,450 k-points) on 4 vCPUs (AMD EPYC), summing to 4.6 min.", "r²SCAN single point, 8 runs (cell with vacuum): from 20 s (40 atoms, 9 k-points) to 4.5 min (32 atoms, 98 k-points) on 16 vCPUs, summing to 11 min.", "r²SCAN single point with band energies, 2 runs (cell with vacuum): 53 s (40 atoms, 9 k-points, bands at 20 k-points) and 59 s (32 atoms, 15 k-points, bands at 26 k-points) on 16 vCPUs (AMD EPYC).", "r²SCAN single point with band energies (4 atoms, 108 k-points, bands at 1 k-point): 5 s on 4 vCPUs (AMD EPYC).", "HSE06 single point (4 atoms, 108 k-points): 10 s on 16 vCPUs (AMD EPYC).", "HSE06 single point, 2 runs (cell with vacuum): 3.8 min (24 atoms, 6 k-points) and 5.5 min (28 atoms, 4 k-points) on 16 vCPUs (AMD EPYC).", "Together these used 8.4 vCPU-hours.", "These runs were for 5 cuts of its faces together."]}}